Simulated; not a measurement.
{"formula": "Ba3Mn2RuO9", "space_group": "R3m", "property": "Mössbauer parameters", "of": {"nucleus": "99Ru"}, "method": {"name": "r²SCAN", "program": "dft", "known_error": "In our tests its isomer shifts missed 11 measured ones by 0.06 mm/s on average, of a range of 1.9."}, "notes": ["The parameters are for atoms at rest. Velocities are for the γ ray of 89.4 keV. They are calculated without the U, on the structure and in the magnetic order that r²SCAN+U gave. The coupling is eQVzz, for the excited level's tabulated quadrupole moment Q of +231 mb (Stone, IAEA, INDC(NDS)-0833, 2021).", "The hyperfine field rests on the calculated magnetic order, leaves out its orbital and dipolar parts, which can be as large, and isn't given as a value. In our tests on two oxides, with parallel spins, it was 0.9 and 2.9 times the measured one.", "The isomer shift is against Ru metal, from the density at the nucleus by a straight line that is fitted to the measured shifts of 11 sites. Four of those are complex ions, which we calculated in salts of our own choice. We haven't compared this nucleus's calculated couplings with measured ones.", "The gradients are those of the magnetic state, whose order, uneven filling of the orbitals or slight distortion can give a site a gradient or an asymmetry that the structure's symmetry forbids.", "The gradient at Ru depends on how its open d shell is filled, which spin–orbit coupling, left out here, can change. In our tests on four salts of Fe with nearly degenerate d orbitals, the splittings were mostly 1.6 to 3 times too large.", "The remaining notes are on the crystal's structure and ground state.", "r²SCAN+U can choose the wrong magnetic order, or give one to a crystal that really has none."], "caution": "The crystal's structure or ground state is in some doubt; see the notes after the results.", "values": {"sites": {"Ru": {"isomer_shift_mm_per_s": -0.26, "quadrupole_coupling_mm_per_s": 1.33, "Vzz_1e21_V_per_m2": 17.1, "asymmetry": 0.28, "Vzz_axis": "at 40° to its shortest bond (to O)", "contact_hyperfine_field_T": null}}}, "structure": {"cell": {"a": 5.711, "c": 21.327}, "sites": [["Ba", "3a", 0, 0, 0], ["Ba", "3a", 0, 0, 0.217], ["Ba", "3a", 0, 0, 0.4371], ["Mn", "3a", 0, 0, 0.7204], ["Mn", "3a", 0, 0, 0.8366], ["Ru", "3a", 0, 0, 0.6014], ["O", "9b", 0.1466, 0.8534, 0.7776], ["O", "9b", 0.1706, 0.8294, 0.5508], ["O", "9b", 0.1831, 0.8169, 0.3302]], "relaxed_in": "r²SCAN+U (U = 1.7 eV on Mn)", "starting_structure": "a calculated one from the Materials Project"}, "ground_state": {"method": "r²SCAN+U", "program": "dft", "energy_above_hull_meV_per_atom": 12, "magnetic_order": "antiferromagnetic", "kind_of_order_is_decided_in_this_method": false}, "notes_on_the_results": {"notes": ["At Ru the calculation gives a contact hyperfine field of size 33.6 T.", "By Löwdin's projections, Ru's d orbitals hold 6.24 electrons, and dxy + dx²−y² − (dxz + dyz)/2 − dz² is +0.54, with z along the axis of Vzz. These counts move charge from anions to cations, so they compare only between sites with like neighbours, and to about 0.03 electron. A positive imbalance makes Vzz more positive, but uneven p orbitals, which aren't counted, often outweigh it.", "The remaining notes are on the crystal's structure and ground state.", "The magnetic order is in doubt, since the runs that ranked the orders may have filled the orbitals differently.", "In its magnetic order, a distortion strains the crystal by up to 0.7% and shifts atoms by up to 0.03 Å, which is averaged out in the structure that is given.", "The electrons with a U may settle in several states, and this is the lowest that a search found in this cell.", "The crystal has moments on Ru, which has no U, and in our tests on such compounds the gap in r²SCAN+U was typically a third of HSE06's.", "The ground state leaves out spin–orbit coupling, which is strong on Ru, and can change or remove the moments, and with them the order and any gap."]}, "run_times": {"this_property": ["r²SCAN single point, 3 runs (30 atoms, spin-polarised): from 35 s (24 k-points) to 2.6 min (100 k-points) on 16 vCPUs (AMD EPYC), summing to 4.8 min.", "r²SCAN single point with electric field gradients (30 atoms, 100 k-points, spin-polarised): 91 s on 16 vCPUs (AMD EPYC).", "Together these used 1.7 vCPU-hours."]}}